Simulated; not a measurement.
{"material": "amorphous Si₀.₉Mg₀.₁O₁.₉ on Si", "family": "amorphous insulators on silicon, germanium and other cubic channels", "design": {"channel": "Si", "host": "Si", "guest": "Mg", "share": 0.1, "nitrogen": 0}, "what": "one periodic stack of amorphous Si₀.₉Mg₀.₁O₁.₉ and Si(001), with two interfaces", "formula": "Mg4O100Si128", "method": "A stack is periodic, with two abrupt interfaces on Si(001), and has no native oxide, interlayer, hydrogen or fixed charge. The insulator has just enough extra anions to take the electrons of the faces' cut bonds. The insulator was melted and quenched between the faces by the learned potential PET-MAD, with every mass set to 25 u, under restraints that keep the channel whole, its back bonds free of anions, the anions apart and the film unpolarised. Then r²SCAN relaxed it for up to about eight steps at one k-point, with the channel's inner planes held, and lined up the two sides by the potentials at their atoms. The insulator's edges are medians over 6 cells of the glass alone, which PET-MAD quenched and r²SCAN relaxed. They are from PBE0 with 1/ε∞ of exact exchange, in one snapshot of PET-MAD's zero-point and 300 K vibrations. The channel's edges are HSE06's at r²SCAN's lattice, with the valence edge raised as spin–orbit coupling raises r²SCAN's. The code is our DFT code, but for the channel's lattice and spin–orbit shift and the glass's ε∞, which are VASP's.", "check_against_measurements": {"summary": "This method failed its check, against internal photoemission from one group on 12 channels and photoemission from seven groups on silicon. Between channels, a change in the insulator's conduction edge over the channel's valence edge was 0.68 eV off (root mean square), where 0.5 was allowed and predicting no change gives 0.70. A change of insulator was 0.69 eV off for electrons, against 0.64, and 0.87 for holes, against 0.92. Without silica, both were about twice as far off as predicting no change. Against internal photoemission, the conduction edges of insulators other than silica lay 0.5 eV too low on silicon, on average, and 0.5 eV too high on germanium. Barriers for holes were 0.7 eV too high on average, and Al₂O₃'s and HfO₂'s on silicon 0.9 to 2.3 eV too high. Nine of the alloy channels weren't compared, SiGe among them. The channel's gap, which the barrier for electrons subtracts, is unchecked, as are the density, the permittivity and the bonds.", "properties": {}}, "caveats": ["The potential feels no long-range field, and it sets where the ions near the interface end up, and so the interface's dipole. Melting eight pairs again in r²SCAN moved their mean barriers by up to 0.7 eV, and the standard errors leave that out.", "A stack has a gap if r²SCAN gives it over 0.3 eV at its one k-point. The others are averaged in, and the mean is unsound if they are the majority.", "By our own rule, a cell is partly crystallised if its cations' strongest Bragg peak is over half a perfect crystal's. Glassy ones have 0.15 to 0.4 of it, and some lie between.", "The hybrid's gaps of these glasses can miss those of real films by about 2 eV either way. Silica's is 9.9 eV against a measured 8.9 (Afanas'ev and Stesmans, 2000)."], "against_photoemission": "This very pair wasn't compared. In the check's SiO₂ on Si, the insulator's conduction edge over the channel's valence edge is 0.11 eV below the median of 3 series of measurements (whose values span 0.2 eV), and the barrier for holes is 1.13 eV above the median of 5 series of measurements (whose values span 0.5 eV). This design may miss by another amount.", "this_stack": {"electron_barrier_ev": 2.677, "hole_barrier_ev": 5.077, "r2scan_gap_at_one_k_point_ev": 0.484}, "mean_of_all_stacks": {"electron_barrier_ev": 2.209, "hole_barrier_ev": 5.541, "percent_with_a_gap": 90.0}, "partly_crystallised": false, "strongest_bragg_peak_of_the_cations": 0.221, "mean_atom_of_the_channel_faces": {"bonds_to_insulator_anions": 2.125, "bonds_to_insulator_cations": 0.0, "bonds_along_the_face": 0.0, "share_with_under_four_bonds": 0.062}, "largest_force_left_ev_angstrom": 0.134, "quench_ps": 13.8, "structure_from_learned_potential": {"lattice_angstrom": [[10.88, 0.0, 0.0], [0.0, 10.88, 0.0], [0.0, 0.0, 32.342]], "sites_fractional": [["Si", 0.9263, 0.994, 0.4449], ["Si", 0.2724, 0.2688, 0.4129], ["Si", 0.0112, 0.4824, 0.4275], ["Si", 0.247, 0.8145, 0.4239], ["Si", 0.5236, 0.0238, 0.4039], ["Si", 0.7047, 0.2354, 0.4175], ["Si", 0.4621, 0.4859, 0.4262], ["Si", 0.7901, 0.7664, 0.4208], ["Si", 0.1264, 0.3785, 0.3769], ["Si", 0.3728, 0.1288, 0.3702], ["Si", 0.1091, 0.8815, 0.3749], ["Si", 0.3659, 0.6467, 0.386], ["Si", 0.6081, 0.3867, 0.3792], ["Si", 0.8725, 0.127, 0.3863], ["Si", 0.636, 0.8622, 0.3784], ["Si", 0.8815, 0.6096, 0.3828], ["Si", 0.9978, 0.2468, 0.3389], ["Si", 0.2439, 0.9951, 0.3345], ["Si", 0.9961, 0.7419, 0.3368], ["Si", 0.2524, 0.512, 0.3384], ["Si", 0.5032, 0.2565, 0.3335], ["Si", 0.7546, 0.0039, 0.3383], ["Si", 0.4982, 0.7462, 0.3381], ["Si", 0.7485, 0.4993, 0.3383], ["Si", 0.125, 0.125, 0.2943], ["Si", 0.375, 0.375, 0.2943], ["Si", 0.125, 0.625, 0.2943], ["Si", 0.375, 0.875, 0.2943], ["Si", 0.625, 0.125, 0.2943], ["Si", 0.875, 0.375, 0.2943], ["Si", 0.625, 0.625, 0.2943], ["Si", 0.875, 0.875, 0.2943], ["Si", 0.0, 0.0, 0.2523], ["Si", 0.25, 0.25, 0.2523], ["Si", 0.0, 0.5, 0.2523], ["Si", 0.25, 0.75, 0.2523], ["Si", 0.5, 0.0, 0.2523], ["Si", 0.75, 0.25, 0.2523], ["Si", 0.5, 0.5, 0.2523], ["Si", 0.75, 0.75, 0.2523], ["Si", 0.125, 0.375, 0.2102], ["Si", 0.375, 0.125, 0.2102], ["Si", 0.125, 0.875, 0.2102], ["Si", 0.375, 0.625, 0.2102], ["Si", 0.625, 0.375, 0.2102], ["Si", 0.875, 0.125, 0.2102], ["Si", 0.625, 0.875, 0.2102], ["Si", 0.875, 0.625, 0.2102], ["Si", 0.0, 0.25, 0.1682], ["Si", 0.25, 0.0, 0.1682], ["Si", 0.0, 0.75, 0.1682], ["Si", 0.25, 0.5, 0.1682], ["Si", 0.5, 0.25, 0.1682], ["Si", 0.75, 0.0, 0.1682], ["Si", 0.5, 0.75, 0.1682], ["Si", 0.75, 0.5, 0.1682], ["Si", 0.125, 0.125, 0.1261], ["Si", 0.375, 0.375, 0.1261], ["Si", 0.125, 0.625, 0.1261], ["Si", 0.375, 0.875, 0.1261], ["Si", 0.625, 0.125, 0.1261], ["Si", 0.875, 0.375, 0.1261], ["Si", 0.625, 0.625, 0.1261], ["Si", 0.875, 0.875, 0.1261], ["Si", 0.9989, 0.9944, 0.0818], ["Si", 0.2515, 0.2464, 0.0827], ["Si", 0.9984, 0.5006, 0.0832], ["Si", 0.2469, 0.7531, 0.0816], ["Si", 0.4989, 0.996, 0.0853], ["Si", 0.7516, 0.2497, 0.0837], ["Si", 0.4982, 0.4974, 0.0857], ["Si", 0.7557, 0.7508, 0.0842], ["Si", 0.1252, 0.3767, 0.0421], ["Si", 0.3802, 0.1166, 0.0416], ["Si", 0.116, 0.8711, 0.0338], ["Si", 0.366, 0.6108, 0.044], ["Si", 0.617, 0.3689, 0.0434], ["Si", 0.8683, 0.1163, 0.0403], ["Si", 0.6247, 0.872, 0.0445], ["Si", 0.8765, 0.6286, 0.0396], ["Si", 0.0127, 0.2292, 0.0021], ["Si", 0.2317, 0.0174, 0.9959], ["Si", 0.0195, 0.7152, 0.989], ["Si", 0.2337, 0.5088, 0.9905], ["Si", 0.5115, 0.2415, 0.9945], ["Si", 0.7097, 0.0207, 0.9996], ["Si", 0.5188, 0.718, 0.0088], ["Si", 0.7231, 0.5191, 0.0053], ["Si", 0.801, 0.4755, 0.9147], ["O", 0.7635, 0.9545, 0.9572], ["O", 0.1962, 0.3982, 0.955], ["O", 0.5268, 0.8052, 0.5999], ["O", 0.8856, 0.3713, 0.6822], ["Si", 0.1717, 0.6348, 0.4938], ["O", 0.2871, 0.017, 0.8568], ["O", 0.122, 0.3175, 0.7602], ["Si", 0.03, 0.7159, 0.7141], ["O", 0.8165, 0.618, 0.8981], ["Si", 0.681, 0.5356, 0.769], ["O", 0.919, 0.1457, 0.879], ["Si", 0.3656, 0.564, 0.9101], ["O", 0.175, 0.4238, 0.8316], ["O", 0.2656, 0.0587, 0.592], ["O", 0.9836, 0.5079, 0.7966], ["O", 0.0986, 0.5885, 0.7038], ["O", 0.9887, 0.7335, 0.9385], ["O", 0.8919, 0.816, 0.5335], ["O", 0.6712, 0.6454, 0.7338], ["Si", 0.7789, 0.8567, 0.505], ["Si", 0.2419, 0.2551, 0.9511], ["Mg", 0.5039, 0.2659, 0.677], ["Si", 0.5508, 0.358, 0.9069], ["O", 0.1903, 0.3729, 0.6846], ["O", 0.2886, 0.5591, 0.5108], ["O", 0.6031, 0.118, 0.9851], ["O", 0.9113, 0.8586, 0.4226], ["O", 0.7213, 0.3004, 0.4621], ["O", 0.697, 0.5953, 0.8135], ["O", 0.4193, 0.4282, 0.8956], ["O", 0.5688, 0.3253, 0.9539], ["O", 0.5625, 0.8652, 0.7362], ["O", 0.9059, 0.0557, 0.7956], ["O", 0.4679, 0.4481, 0.5509], ["Si", 0.6106, 0.985, 0.7113], ["O", 0.1243, 0.253, 0.9052], ["O", 0.3055, 0.4634, 0.7494], ["Si", 0.2435, 0.5609, 0.8329], ["O", 0.6846, 0.0361, 0.8847], ["Si", 0.2041, 0.0497, 0.4675], ["O", 0.9728, 0.7199, 0.6025], ["O", 0.8636, 0.2231, 0.742], ["O", 0.7398, 0.0224, 0.7319], ["O", 0.3435, 0.24, 0.7261], ["O", 0.6448, 0.292, 0.57], ["Si", 0.9211, 0.7287, 0.8939], ["O", 0.2455, 0.9704, 0.9463], ["O", 0.1235, 0.83, 0.7092], ["O", 0.4631, 0.3177, 0.6235], ["O", 0.2038, 0.1854, 0.4472], ["Si", 0.3493, 0.0892, 0.7297], ["O", 0.4762, 0.6966, 0.5321], ["O", 0.5577, 0.2427, 0.8771], ["O", 0.8648, 0.3457, 0.601], ["O", 0.2167, 0.7556, 0.4689], ["O", 0.442, 0.9334, 0.9052], ["Si", 0.787, 0.3294, 0.7172], ["O", 0.3837, 0.56, 0.8169], ["O", 0.428, 0.1992, 0.552], ["O", 0.2462, 0.5901, 0.882], ["O", 0.467, 0.7953, 0.9683], ["Si", 0.3505, 0.0722, 0.5513], ["O", 0.9034, 0.3846, 0.8962], ["O", 0.0997, 0.5569, 0.4589], ["O", 0.2935, 0.9539, 0.4409], ["O", 0.1236, 0.6097, 0.9867], ["O", 0.0613, 0.0036, 0.4664], ["Si", 0.7832, 0.3317, 0.5604], ["Si", 0.5519, 0.7237, 0.7222], ["Mg", 0.6464, 0.6331, 0.867], ["O", 0.6256, 0.9508, 0.6625], ["O", 0.5365, 0.7267, 0.6709], ["Mg", 0.2607, 0.2936, 0.8663], ["O", 0.751, 0.7806, 0.6265], ["O", 0.6557, 0.8679, 0.5325], ["O", 0.7851, 0.448, 0.5259], ["Si", 0.906, 0.4348, 0.6382], ["O", 0.2772, 0.5676, 0.646], ["O", 0.6087, 0.1206, 0.4286], ["Si", 0.8322, 0.349, 0.4907], ["Si", 0.8744, 0.0774, 0.7457], ["O", 0.8574, 0.8616, 0.8878], ["O", 0.2741, 0.8385, 0.6243], ["O", 0.3426, 0.5702, 0.9582], ["O", 0.9377, 0.3892, 0.4585], ["O", 0.4905, 0.0789, 0.7103], ["O", 0.976, 0.7221, 0.7621], ["O", 0.9425, 0.2394, 0.9571], ["O", 0.3646, 0.273, 0.9812], ["O", 0.0853, 0.675, 0.5316], ["Si", 0.1055, 0.9703, 0.6935], ["Si", 0.4368, 0.5556, 0.5179], ["O", 0.3386, 0.2278, 0.8207], ["O", 0.8576, 0.2434, 0.5263], ["Si", 0.0593, 0.3814, 0.7996], ["Si", 0.0143, 0.7784, 0.5588], ["Si", 0.0186, 0.6516, 0.8032], ["O", 0.6594, 0.2861, 0.6997], ["O", 0.9861, 0.0241, 0.7182], ["Si", 0.6246, 0.1326, 0.8526], ["O", 0.1005, 0.8951, 0.5682], ["O", 0.2352, 0.0394, 0.7039], ["Si", 0.9751, 0.255, 0.9085], ["Si", 0.3204, 0.0212, 0.9059], ["O", 0.4351, 0.9484, 0.5436], ["O", 0.7484, 0.7536, 0.4691], ["O", 0.9747, 0.2802, 0.8208], ["O", 0.4303, 0.6649, 0.7427], ["Si", 0.8846, 0.1646, 0.8295], ["O", 0.7957, 0.4684, 0.9637], ["O", 0.7375, 0.193, 0.8273], ["O", 0.3677, 0.369, 0.4331], ["O", 0.5464, 0.4643, 0.7667], ["Si", 0.6164, 0.8195, 0.6394], ["O", 0.6601, 0.4585, 0.8951], ["O", 0.0872, 0.9832, 0.6443], ["O", 0.1683, 0.6573, 0.8058], ["O", 0.2565, 0.0687, 0.5126], ["O", 0.1525, 0.1569, 0.9817], ["O", 0.6409, 0.8066, 0.9055], ["O", 0.0471, 0.478, 0.6326], ["Si", 0.5212, 0.8299, 0.5495], ["Si", 0.4188, 0.5366, 0.7682], ["O", 0.8195, 0.984, 0.481], ["Si", 0.4965, 0.3156, 0.576], ["O", 0.5189, 0.0623, 0.8271], ["Si", 0.3707, 0.087, 0.82], ["Si", 0.8694, 0.6969, 0.6369], ["Si", 0.1848, 0.9402, 0.6079], ["O", 0.5017, 0.53, 0.4727], ["O", 0.9821, 0.7006, 0.8494], ["Si", 0.1588, 0.5082, 0.6646], ["Si", 0.7396, 0.923, 0.9094], ["Mg", 0.37, 0.7046, 0.6347], ["O", 0.6208, 0.6209, 0.9886], ["O", 0.342, 0.0282, 0.7749], ["O", 0.4676, 0.6716, 0.8971], ["O", 0.9159, 0.7351, 0.6826], ["O", 0.7794, 0.4385, 0.7521], ["O", 0.8207, 0.5576, 0.6356], ["Si", 0.2372, 0.3463, 0.7299], ["O", 0.3263, 0.1715, 0.9154], ["Si", 0.4974, 0.8051, 0.9206]]}, "structure_after_r2scan": {"lattice_angstrom": [[10.88, 0.0, 0.0], [0.0, 10.88, 0.0], [0.0, 0.0, 32.342]], "sites_fractional": [["Si", 0.9223, 0.9961, 0.4446], ["Si", 0.269, 0.2709, 0.4126], ["Si", 0.0104, 0.4873, 0.4261], ["Si", 0.2355, 0.8209, 0.4218], ["Si", 0.5257, 0.0291, 0.4019], ["Si", 0.7026, 0.2396, 0.4167], ["Si", 0.4564, 0.4893, 0.4247], ["Si", 0.788, 0.7666, 0.4212], ["Si", 0.1249, 0.3807, 0.3763], ["Si", 0.3681, 0.1283, 0.3703], ["Si", 0.0947, 0.9013, 0.3745], ["Si", 0.3608, 0.6522, 0.3858], ["Si", 0.6046, 0.3905, 0.3783], ["Si", 0.8701, 0.1285, 0.387], ["Si", 0.635, 0.8628, 0.3786], ["Si", 0.881, 0.6124, 0.3821], ["Si", 0.9964, 0.246, 0.3389], ["Si", 0.2438, 0.9926, 0.3337], ["Si", 0.999, 0.746, 0.3368], ["Si", 0.253, 0.5122, 0.3379], ["Si", 0.5017, 0.2554, 0.3335], ["Si", 0.7549, 0.0051, 0.3385], ["Si", 0.4975, 0.7465, 0.3377], ["Si", 0.7487, 0.4998, 0.3377], ["Si", 0.125, 0.125, 0.2943], ["Si", 0.375, 0.375, 0.2943], ["Si", 0.125, 0.625, 0.2943], ["Si", 0.375, 0.875, 0.2943], ["Si", 0.625, 0.125, 0.2943], ["Si", 0.875, 0.375, 0.2943], ["Si", 0.625, 0.625, 0.2943], ["Si", 0.875, 0.875, 0.2943], ["Si", 0.0, 0.0, 0.2523], ["Si", 0.25, 0.25, 0.2523], ["Si", 0.0, 0.5, 0.2523], ["Si", 0.25, 0.75, 0.2523], ["Si", 0.5, 0.0, 0.2523], ["Si", 0.75, 0.25, 0.2523], ["Si", 0.5, 0.5, 0.2523], ["Si", 0.75, 0.75, 0.2523], ["Si", 0.125, 0.375, 0.2102], ["Si", 0.375, 0.125, 0.2102], ["Si", 0.125, 0.875, 0.2102], ["Si", 0.375, 0.625, 0.2102], ["Si", 0.625, 0.375, 0.2102], ["Si", 0.875, 0.125, 0.2102], ["Si", 0.625, 0.875, 0.2102], ["Si", 0.875, 0.625, 0.2102], ["Si", 0.0, 0.25, 0.1682], ["Si", 0.25, 0.0, 0.1682], ["Si", 0.0, 0.75, 0.1682], ["Si", 0.25, 0.5, 0.1682], ["Si", 0.5, 0.25, 0.1682], ["Si", 0.75, 0.0, 0.1682], ["Si", 0.5, 0.75, 0.1682], ["Si", 0.75, 0.5, 0.1682], ["Si", 0.125, 0.125, 0.1261], ["Si", 0.375, 0.375, 0.1261], ["Si", 0.125, 0.625, 0.1261], ["Si", 0.375, 0.875, 0.1261], ["Si", 0.625, 0.125, 0.1261], ["Si", 0.875, 0.375, 0.1261], ["Si", 0.625, 0.625, 0.1261], ["Si", 0.875, 0.875, 0.1261], ["Si", 0.0006, 0.9939, 0.0821], ["Si", 0.2521, 0.245, 0.0825], ["Si", 0.0008, 0.4995, 0.0834], ["Si", 0.2493, 0.7521, 0.0818], ["Si", 0.5, 0.9951, 0.0854], ["Si", 0.7534, 0.2496, 0.0838], ["Si", 0.5002, 0.4971, 0.0855], ["Si", 0.7577, 0.7504, 0.0844], ["Si", 0.1294, 0.3794, 0.0412], ["Si", 0.3872, 0.1197, 0.0413], ["Si", 0.1215, 0.8746, 0.034], ["Si", 0.3712, 0.6137, 0.0434], ["Si", 0.6235, 0.3722, 0.0433], ["Si", 0.8736, 0.1182, 0.0406], ["Si", 0.6297, 0.8744, 0.0448], ["Si", 0.8829, 0.6315, 0.04], ["Si", 0.0189, 0.2314, 0.0021], ["Si", 0.2395, 0.0208, 0.9963], ["Si", 0.0284, 0.7179, 0.9904], ["Si", 0.2415, 0.5114, 0.9919], ["Si", 0.5188, 0.2435, 0.9962], ["Si", 0.7159, 0.024, 0.0004], ["Si", 0.5257, 0.721, 0.0089], ["Si", 0.7305, 0.5231, 0.0059], ["Si", 0.8101, 0.4812, 0.9154], ["O", 0.7711, 0.9597, 0.9575], ["O", 0.2047, 0.4031, 0.9544], ["O", 0.525, 0.812, 0.6002], ["O", 0.889, 0.3823, 0.6807], ["Si", 0.1688, 0.6419, 0.4928], ["O", 0.2973, 0.0238, 0.8571], ["O", 0.1289, 0.3311, 0.7605], ["Si", 0.0317, 0.7274, 0.7141], ["O", 0.827, 0.6237, 0.8984], ["Si", 0.6885, 0.5496, 0.7688], ["O", 0.928, 0.1523, 0.8779], ["Si", 0.3749, 0.5702, 0.9108], ["O", 0.183, 0.4336, 0.832], ["O", 0.2705, 0.0622, 0.591], ["O", 0.9915, 0.5193, 0.7972], ["O", 0.099, 0.5998, 0.7028], ["O", 0.9966, 0.7413, 0.9397], ["O", 0.8903, 0.8201, 0.5339], ["O", 0.6769, 0.6614, 0.7342], ["Si", 0.7772, 0.8574, 0.5046], ["Si", 0.2528, 0.2618, 0.9524], ["Mg", 0.5097, 0.273, 0.6752], ["Si", 0.5603, 0.3636, 0.908], ["O", 0.1905, 0.384, 0.6845], ["O", 0.2866, 0.5658, 0.5094], ["O", 0.6108, 0.1206, 0.9846], ["O", 0.9096, 0.8564, 0.4248], ["O", 0.7194, 0.304, 0.4616], ["O", 0.7053, 0.6068, 0.8135], ["O", 0.4289, 0.4345, 0.8957], ["O", 0.5794, 0.3274, 0.9544], ["O", 0.5678, 0.8801, 0.7364], ["O", 0.9125, 0.0678, 0.794], ["O", 0.4639, 0.4458, 0.5487], ["Si", 0.6152, 0.9985, 0.7107], ["O", 0.1322, 0.2599, 0.9036], ["O", 0.3138, 0.4759, 0.7476], ["Si", 0.2513, 0.5703, 0.8333], ["O", 0.6944, 0.0419, 0.8842], ["Si", 0.198, 0.0539, 0.4666], ["O", 0.9746, 0.7322, 0.6034], ["O", 0.8665, 0.2365, 0.7408], ["O", 0.7463, 0.0353, 0.7299], ["O", 0.3456, 0.251, 0.7254], ["O", 0.6469, 0.2962, 0.568], ["Si", 0.9305, 0.736, 0.8951], ["O", 0.2549, 0.9749, 0.9464], ["O", 0.1246, 0.8417, 0.7084], ["O", 0.4658, 0.315, 0.6212], ["O", 0.1991, 0.1917, 0.4478], ["Si", 0.3539, 0.1012, 0.7299], ["O", 0.4763, 0.6939, 0.5336], ["O", 0.5668, 0.2496, 0.8773], ["O", 0.8631, 0.3592, 0.5998], ["O", 0.2098, 0.7634, 0.4679], ["O", 0.452, 0.9402, 0.9053], ["Si", 0.7912, 0.3438, 0.7162], ["O", 0.3905, 0.5674, 0.8166], ["O", 0.4334, 0.1962, 0.5496], ["O", 0.2565, 0.5989, 0.8822], ["O", 0.4755, 0.7997, 0.9683], ["Si", 0.3512, 0.072, 0.5492], ["O", 0.912, 0.3902, 0.8966], ["O", 0.0949, 0.5626, 0.4587], ["O", 0.2855, 0.9594, 0.4393], ["O", 0.1306, 0.6124, 0.9858], ["O", 0.0548, 0.0101, 0.468], ["Si", 0.7844, 0.3397, 0.5585], ["Si", 0.5565, 0.7383, 0.723], ["Mg", 0.6561, 0.6403, 0.8679], ["O", 0.6245, 0.9631, 0.6617], ["O", 0.538, 0.7397, 0.6718], ["Mg", 0.2731, 0.3045, 0.8681], ["O", 0.7507, 0.7922, 0.6269], ["O", 0.6545, 0.8675, 0.5327], ["O", 0.785, 0.4543, 0.5239], ["Si", 0.9077, 0.4469, 0.6368], ["O", 0.2801, 0.576, 0.6461], ["O", 0.6055, 0.1255, 0.4283], ["Si", 0.832, 0.3536, 0.4889], ["Si", 0.8802, 0.0914, 0.7445], ["O", 0.8662, 0.8683, 0.8881], ["O", 0.2707, 0.8444, 0.6251], ["O", 0.3503, 0.5758, 0.9584], ["O", 0.9369, 0.392, 0.4567], ["O", 0.4957, 0.093, 0.7102], ["O", 0.9837, 0.7328, 0.7626], ["O", 0.9516, 0.2398, 0.9566], ["O", 0.3751, 0.2838, 0.9808], ["O", 0.0859, 0.681, 0.5321], ["Si", 0.1107, 0.9822, 0.6927], ["Si", 0.4341, 0.556, 0.5165], ["O", 0.3461, 0.2373, 0.8215], ["O", 0.8603, 0.251, 0.5253], ["Si", 0.0664, 0.3926, 0.8005], ["Si", 0.0144, 0.7855, 0.5585], ["Si", 0.0271, 0.6628, 0.8039], ["O", 0.6623, 0.3023, 0.6991], ["O", 0.9925, 0.0396, 0.717], ["Si", 0.633, 0.1396, 0.8529], ["O", 0.1006, 0.9027, 0.5678], ["O", 0.2416, 0.0483, 0.7037], ["Si", 0.9847, 0.2603, 0.9082], ["Si", 0.33, 0.0279, 0.9064], ["O", 0.4321, 0.9455, 0.5419], ["O", 0.7455, 0.752, 0.4697], ["O", 0.9798, 0.2908, 0.8199], ["O", 0.4364, 0.6794, 0.7443], ["Si", 0.8918, 0.1742, 0.829], ["O", 0.8047, 0.4729, 0.9642], ["O", 0.7445, 0.201, 0.8269], ["O", 0.3639, 0.3714, 0.433], ["O", 0.5543, 0.4778, 0.7657], ["Si", 0.6156, 0.8307, 0.6393], ["O", 0.6693, 0.4648, 0.8955], ["O", 0.0916, 0.9968, 0.6436], ["O", 0.1771, 0.6672, 0.8059], ["O", 0.255, 0.07, 0.5116], ["O", 0.1614, 0.1612, 0.9817], ["O", 0.6498, 0.813, 0.9055], ["O", 0.0493, 0.4885, 0.6314], ["Si", 0.5202, 0.8292, 0.549], ["Si", 0.4258, 0.5478, 0.7679], ["O", 0.8139, 0.9851, 0.4808], ["Si", 0.4977, 0.3148, 0.5734], ["O", 0.5272, 0.0712, 0.8267], ["Si", 0.3787, 0.0967, 0.8206], ["Si", 0.8701, 0.7098, 0.6373], ["Si", 0.1857, 0.9476, 0.607], ["O", 0.4991, 0.5329, 0.4714], ["O", 0.9925, 0.7101, 0.8503], ["Si", 0.1597, 0.5185, 0.664], ["Si", 0.7483, 0.9297, 0.9098], ["Mg", 0.3723, 0.7139, 0.6348], ["O", 0.6272, 0.6233, 0.9885], ["O", 0.3485, 0.0404, 0.775], ["O", 0.4775, 0.6774, 0.8971], ["O", 0.9155, 0.7474, 0.6834], ["O", 0.7869, 0.4543, 0.7506], ["O", 0.8227, 0.5699, 0.6357], ["Si", 0.2416, 0.3592, 0.7295], ["O", 0.334, 0.1779, 0.916], ["Si", 0.5064, 0.8113, 0.9208]]}, "definitions": "The barrier for holes is the channel's valence edge less the insulator's, and that for electrons is the insulator's conduction edge less the channel's. By our own rule, the glass's valence edge passes over one filled level for every 20 anions, which in oxides usually puts it 0.2 to 0.7 eV under the highest, and with nitrogen can put it further. Its conduction edge passes over up to as many empty levels that are spread over fewer than ten atoms.", "run_times": ["r²SCAN and HSE06 on the channel's crystal in our DFT code (8 atoms): 26 s on 16 vCPUs (Intel Xeon).", "melt, quench and vibrations of the glass with PET-MAD, 6 runs (116 atoms): 1,085 to 1,237 s each on 4 vCPUs (Intel Xeon).", "r²SCAN relaxation of the glass in our DFT code, 6 runs (116 atoms): 180 to 485 s each on 16 vCPUs (AMD EPYC, Intel Xeon).", "levels of the glass in our DFT code, once with HSE06 and twice with dielectric-dependent PBE0, 6 runs (116 atoms): 208 to 313 s each on 16 vCPUs (AMD EPYC).", "melt and quench of the insulator on the channel with PET-MAD, 10 runs (232 atoms): 788 to 1,539 s each on 16 vCPUs (AMD EPYC).", "r²SCAN relaxation of the stack in our DFT code, 10 runs (232 atoms): 114 to 284 s each on 16 vCPUs (AMD EPYC, Intel Xeon)."]}